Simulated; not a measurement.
{"series": "added H, on bare Ni(100)", "what_changes": "the coverage", "about": "These values are gathered from the members' own records, and the series may have further members that aren't given here. A pair of members is compared in the methods that have both. The methods disagree on it if two put it in opposite orders, each by more than any stated margin, and it's otherwise too close to tell if one is within that margin. Signs are counted likewise. A percentage is null where the mean size is within the margin. Agreement between methods doesn't show that they're right.", "quantities": [{"quantity": "the mean energy of 1/2 H₂(g) → H(surface), in eV", "methods_and_checks": ["r²SCAN+rVV10, on the lowest structures that a search on learned potentials and DFT's relaxations found. A mean or a change counts from the starting surface. The cell keeps the untreated lattice, so a modified layer can be strained. Energies have no zero-point, thermal or spin–orbit terms, and none is a barrier. Against measurements, r²SCAN+rVV10 overbound atoms on metals by a mean 12% of their bonds (28% for halogens), where RPBE erred by 5%, and its shifts of levels were off by 38%. Both missed our marks."], "members": [{"member": "1.0 per nm², or 1/16 for each (1×1) cell of the unreconstructed face", "note": "The added atoms lie on the surface, and break none of its back bonds. Its own record lists a doubt.", "r²SCAN+rVV10": -0.61, "RPBE": -0.35, "rev-vdW-DF2": -0.49}, {"member": "4.2 per nm², or 1/4 for each (1×1) cell of the unreconstructed face", "note": "Back bonds broken in the cell: 8. Added atoms that lie beneath a neighbour: 0. Atoms other than H, N, O, S and halogens that lie over 1.2 Å from the starting places that they best match: 4 Ni (up to 1.3 Å). New bonds among the surface's own atoms: 8 Ni–Ni. A structure with no broken back bond, and no added atom beneath a neighbour, is within 0.01 eV for each added atom, which is too near to rank. Its own record lists a doubt.", "r²SCAN+rVV10": -0.62, "RPBE": -0.44, "rev-vdW-DF2": -0.48}, {"member": "8.3 per nm², or 1/2 for each (1×1) cell of the unreconstructed face", "note": "The added atoms lie on the surface, and break none of its back bonds. Its own record lists a doubt.", "r²SCAN+rVV10": -0.62, "RPBE": -0.37, "rev-vdW-DF2": -0.52}, {"member": "12.5 per nm², or 3/4 for each (1×1) cell of the unreconstructed face", "note": "The added atoms lie on the surface, and break none of its back bonds. Its own record lists a doubt.", "r²SCAN+rVV10": -0.61, "RPBE": -0.37, "rev-vdW-DF2": -0.53}, {"member": "16.7 per nm², or 1 for each (1×1) cell of the unreconstructed face", "note": "The added atoms lie on the surface, and break none of its back bonds. Its own record lists a doubt.", "r²SCAN+rVV10": -0.61, "RPBE": -0.37, "rev-vdW-DF2": -0.53}, {"member": "25.0 per nm², or 3/2 for each (1×1) cell of the unreconstructed face", "note": "Back bonds broken in the cell: 8. Added atoms that lie beneath a neighbour: 8. Atoms other than H, N, O, S and halogens that lie over 1.2 Å from the starting places that they best match: 4 Ni (up to 1.3 Å). New bonds among the surface's own atoms: 8 Ni–Ni. Its own record lists a doubt.", "r²SCAN+rVV10": -0.39, "RPBE": -0.19, "rev-vdW-DF2": -0.34}], "agreement": {"margin": 0.03, "RPBE against r²SCAN+rVV10": {"on_each_member's_sign": {"agree": 6, "disagree": 0}, "on_each_pair's_order": {"agree": 5, "disagree": 0, "too_close_to_tell": 10}, "mean_difference": 0.228, "mean_absolute_difference_as_percent_of_the_mean_size": 39.6, "mean_absolute_difference_in_changes_between_members_as_percent_of_their_mean_size": 46.6}, "rev-vdW-DF2 against r²SCAN+rVV10": {"on_each_member's_sign": {"agree": 6, "disagree": 0}, "on_each_pair's_order": {"agree": 5, "disagree": 0, "too_close_to_tell": 10}, "mean_difference": 0.095, "mean_absolute_difference_as_percent_of_the_mean_size": 16.5, "mean_absolute_difference_in_changes_between_members_as_percent_of_their_mean_size": 50.0}}}, {"quantity": "the change of the work function, in eV", "methods_and_checks": [{"for": ["1.0 per nm², or 1/16 for each (1×1) cell of the unreconstructed face", "8.3 per nm², or 1/2 for each (1×1) cell of the unreconstructed face", "12.5 per nm², or 3/4 for each (1×1) cell of the unreconstructed face", "16.7 per nm², or 1 for each (1×1) cell of the unreconstructed face"], "about": "r²SCAN+rVV10, on the lowest structures that a search on learned potentials and DFT's relaxations found. A mean or a change counts from the starting surface. The cell keeps the untreated lattice, so a modified layer can be strained. Energies have no zero-point, thermal or spin–orbit terms, and none is a barrier. Against measurements, r²SCAN+rVV10 overbound atoms on metals by a mean 12% of their bonds (28% for halogens), where RPBE erred by 5%, and its shifts of levels were off by 38%. Both missed our marks."}, {"for": ["4.2 per nm², or 1/4 for each (1×1) cell of the unreconstructed face", "25.0 per nm², or 3/2 for each (1×1) cell of the unreconstructed face"], "about": "r²SCAN+rVV10, on the lowest structures that a search on learned potentials and DFT's relaxations found. A mean or a change counts from the starting surface. The cell keeps the untreated lattice, so a modified layer can be strained. Energies have no zero-point, thermal or spin–orbit terms, and none is a barrier. Against measurements, r²SCAN+rVV10 overbound atoms on metals by a mean 12% of their bonds (28% for halogens), where RPBE erred by 5%, and its shifts of levels were off by 38%. Both missed our marks. A rebuilt layer's shift of levels depends on the structure that its search ended in, which all the methods share. In 76 such layers a second search moved it by a mean 22% (0.24 eV) in r²SCAN+rVV10, and by up to 2 eV, with a change of sign. It moved 78 plain overlayers' shifts by a mean 4%, and seven of those by 0.05 to 0.5 eV."}], "members": [{"member": "1.0 per nm², or 1/16 for each (1×1) cell of the unreconstructed face", "note": "Its own record lists a doubt.", "r²SCAN+rVV10": 0.0, "RPBE": 0.01, "rev-vdW-DF2": 0.01}, {"member": "4.2 per nm², or 1/4 for each (1×1) cell of the unreconstructed face", "note": "Its own record lists a doubt.", "r²SCAN+rVV10": -0.17, "RPBE": 0.0, "rev-vdW-DF2": 0.0}, {"member": "8.3 per nm², or 1/2 for each (1×1) cell of the unreconstructed face", "note": "Its own record lists a doubt.", "r²SCAN+rVV10": 0.03, "RPBE": 0.08, "rev-vdW-DF2": 0.08}, {"member": "12.5 per nm², or 3/4 for each (1×1) cell of the unreconstructed face", "note": "Its own record lists a doubt.", "r²SCAN+rVV10": 0.04, "RPBE": 0.09, "rev-vdW-DF2": 0.09}, {"member": "16.7 per nm², or 1 for each (1×1) cell of the unreconstructed face", "note": "Its own record lists a doubt.", "r²SCAN+rVV10": -0.01, "RPBE": 0.04, "rev-vdW-DF2": 0.04}, {"member": "25.0 per nm², or 3/2 for each (1×1) cell of the unreconstructed face", "note": "Its own record lists a doubt.", "r²SCAN+rVV10": 0.12, "RPBE": 0.15, "rev-vdW-DF2": 0.13}], "agreement": {"margin": 0.03, "RPBE against r²SCAN+rVV10": {"on_each_member's_sign": {"agree": 2, "disagree": 0, "too_close_to_tell": 4}, "on_each_pair's_order": {"agree": 11, "disagree": 0, "too_close_to_tell": 4}, "mean_difference": 0.06, "mean_absolute_difference_as_percent_of_the_mean_size": 97.3, "mean_absolute_difference_in_changes_between_members_as_percent_of_their_mean_size": 52.8}, "rev-vdW-DF2 against r²SCAN+rVV10": {"on_each_member's_sign": {"agree": 2, "disagree": 0, "too_close_to_tell": 4}, "on_each_pair's_order": {"agree": 11, "disagree": 0, "too_close_to_tell": 4}, "mean_difference": 0.0567, "mean_absolute_difference_as_percent_of_the_mean_size": 91.9, "mean_absolute_difference_in_changes_between_members_as_percent_of_their_mean_size": 56.4}}}, {"quantity": "the energy to take off Ni(g), in eV", "methods_and_checks": ["r²SCAN+rVV10. Each value is one local removal from the lowest structure that a search found, with ligands from within 5 Å. What stays behind was only relaxed, so a value is an upper bound, and can jump by several eV between members with the atom that was within reach and how well its hole heals. All the methods share those structures, so their agreement doesn't make such a jump a trend in etching. None has been checked against a measurement. The cell keeps the untreated lattice, so a modified layer can be strained. Energies have no zero-point, thermal or spin–orbit terms, and none is a barrier."], "members": [{"member": "1.0 per nm², or 1/16 for each (1×1) cell of the unreconstructed face", "note": "Bonds cut: 8 Ni–Ni and 1 Ni–H. Its own record lists a doubt.", "r²SCAN+rVV10": 5.4, "RPBE": 4.58, "rev-vdW-DF2": 5.45}, {"member": "4.2 per nm², or 1/4 for each (1×1) cell of the unreconstructed face", "note": "Bonds cut: 8 Ni–Ni and 2 Ni–H. Its own record lists a doubt.", "r²SCAN+rVV10": 5.75, "RPBE": 4.99, "rev-vdW-DF2": 5.75}, {"member": "8.3 per nm², or 1/2 for each (1×1) cell of the unreconstructed face", "note": "Bonds cut: 8 Ni–Ni and 2 Ni–H. Its own record lists a doubt.", "r²SCAN+rVV10": 5.44, "RPBE": 4.68, "rev-vdW-DF2": 5.54}, {"member": "12.5 per nm², or 3/4 for each (1×1) cell of the unreconstructed face", "note": "Bonds cut: 8 Ni–Ni and 3 Ni–H. Its own record lists a doubt.", "r²SCAN+rVV10": 5.51, "RPBE": 4.68, "rev-vdW-DF2": 5.5}, {"member": "16.7 per nm², or 1 for each (1×1) cell of the unreconstructed face", "note": "Bonds cut: 8 Ni–Ni and 4 Ni–H. Its own record lists a doubt.", "r²SCAN+rVV10": 5.48, "RPBE": 4.7, "rev-vdW-DF2": 5.49}, {"member": "25.0 per nm², or 3/2 for each (1×1) cell of the unreconstructed face", "note": "Bonds cut: 8 Ni–Ni and 4 Ni–H. Its own record lists a doubt.", "r²SCAN+rVV10": 5.32, "RPBE": 4.57, "rev-vdW-DF2": 5.37}], "agreement": {"margin": 0.03, "all methods": {"on_each_member's_sign": {"agree": 6, "disagree": 0}, "on_each_pair's_order": {"agree": 11, "disagree": 2, "too_close_to_tell": 2}}, "RPBE against r²SCAN+rVV10": {"on_each_member's_sign": {"agree": 6, "disagree": 0}, "on_each_pair's_order": {"agree": 11, "disagree": 0, "too_close_to_tell": 4}, "mean_difference": -0.783, "mean_absolute_difference_as_percent_of_the_mean_size": 14.3, "mean_absolute_difference_in_changes_between_members_as_percent_of_their_mean_size": 23.8}, "rev-vdW-DF2 against r²SCAN+rVV10": {"on_each_member's_sign": {"agree": 6, "disagree": 0}, "on_each_pair's_order": {"agree": 12, "disagree": 2, "too_close_to_tell": 1}, "mean_difference": 0.0333, "mean_absolute_difference_as_percent_of_the_mean_size": 0.7, "mean_absolute_difference_in_changes_between_members_as_percent_of_their_mean_size": 29.4}}}]}